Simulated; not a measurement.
{"formula": "Mg4SiTe6", "space_group": "Cc", "property": "Bader charges", "method": {"name": "r²SCAN+rVV10, with Bader's analysis of the density", "program": "our DFT code", "known_error": "In our tests on over 100 crystals, our DFT code's and VASP's mean charges of an element differed by 0.01 e in the median, and by about 0.3 e at most, in perchlorates, where our DFT code's match a calculation with all the electrons."}, "notes": ["Sites are numbered by element in the order of the structure's list, and are given only where an element's atoms differ by 0.05 e or more.", "A Bader charge is not an oxidation state: in a salt it's usually smaller, and in an alloy it also counts how the atoms share the space.", "Our own script averages the atoms' charges, and gives any maximum of the density on a bond between two like atoms of a non-metal or metalloid to those atoms.", "The values leave out spin–orbit coupling.", "The remaining notes are on the crystal's structure and ground state.", "Without spin–orbit coupling, a narrow gap in r²SCAN+rVV10 of a compound of Sb, Te, Hg or Tl can be too wide as well as too narrow."], "values": {"mean_charges_e": {"Mg": 1.61, "Si": 1.04, "Te": -1.24}, "charges_of_unlike_sites_e": {"Te1": -1.09, "Te2": -1.04, "Te3": -1.1, "Te4": -1.59, "Te5": -1.05, "Te6": -1.58}, "mean_basin_volumes_Å3": {"Mg": 7.8, "Si": 14.4, "Te": 50.5}}, "structure": {"cell": {"a": 13.75, "b": 7.857, "c": 13.741, "beta": 110.07}, "sites": [["Mg", "4a", 0, 0.0791, 0], ["Mg", "4a", 0.1338, 0.3113, 0.3464], ["Mg", "4a", 0.3215, 0.3928, 0.694], ["Mg", "4a", 0.3467, 0.11, 0.009], ["Si", "4a", 0.0699, 0.2255, 0.7559], ["Te", "4a", 0.1153, 0.48, 0.6715], ["Te", "4a", 0.1414, 0.0342, 0.2049], ["Te", "4a", 0.1472, 0.276, 0.9461], ["Te", "4a", 0.3233, 0.2454, 0.5078], ["Te", "4a", 0.3785, 0.2577, 0.2059], ["Te", "4a", 0.4504, 0.2703, 0.8877]], "relaxed_in": "r²SCAN+rVV10", "starting_structure": "a calculated one from the Alexandria database"}, "ground_state": {"method": "r²SCAN+rVV10", "program": "our DFT code", "energy_above_hull_meV_per_atom": 26, "magnetic_order": "none"}, "run_times": {"this_property": ["Our DFT code, r²SCAN+rVV10 single point with Bader charges (22 atoms, 64 k-points): 43 s on 16 vCPUs (AMD EPYC)."]}}